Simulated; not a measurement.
{"formula": "Fe3Ge", "space_group": "Fm-3m", "property": "surface energy and work function", "of": {"face": "(1 1 1)", "terminations": ["half a plane of Fe, with Fe at 0.83 Å and Fe at 1.66 Å beneath it as cut", "half a plane of Fe, with Ge at 0.83 Å beneath it as cut"]}, "method": {"name": "r²SCAN on a slab", "program": "dft", "known_error": "In our r²SCAN tests on four faces of Fe and Ni, work functions were 0.25 to 1.0 eV too low, and Fe's mean surface energy matched measurement; other magnets' are untested."}, "notes": ["The slab was started in the crystal's magnetic order, and no other was tried at the face.", "The surface stress is rough: in our test on one face of a metal, it went from 0.8 to 1.9 N/m with the mesh and the thickness.", "The moments are sizes, for each element's outermost atoms, however deep those lie. Each is within a sphere whose radius is about 0.4 of its atom's shortest bond, so a change in that bond at the face changes the value by that alone.", "The cut leaves half of one plane on each side, and a face that ends in a whole plane can have very different values.", "The cut breaks 41.9 Fe–Fe (2.49 to 2.88 Å) and 41.9 Fe–Ge (2.49 to 2.88 Å) bonds per nm², for the two new faces together.", "The slab's two sides differ, so its energy and stress are their means, and any pair of numbers is in the order of the terminations.", "The slab is bare and stoichiometric. A learned potential (PET-OMat) chose its cut and starting positions, from which r²SCAN relaxed it, with its middle held. A reconstruction may have been missed, and no other thickness was tried.", "The remaining notes are on the crystal's structure and ground state.", "A real form can lie above another if it is made at high pressure or temperature. DFT can also misrank two forms, as r²SCAN puts rutile above anatase, and hcp Co above bcc.", "r²SCAN puts the magnetic metals Cr, Fe and Co too low in energy beside many of their compounds, so one that has been made can seem unstable, most of all where that element is among its competing phases.", "r²SCAN can give a metal moments that are too large, or that the real one lacks, and can choose the wrong order."], "values": {"mean_surface_energy_J_per_m2": 1.91, "work_function_eV": [4.16, 4.29], "mean_tensile_surface_stress_averaged_over_directions_N_per_m": 1.7, "outer_atoms_move_out_from_slab_middle_A": [{"Fe": -0.17}, {"Fe": -0.26}], "moment_within_spheres_of_topmost_atoms_μB": [{"Fe": 3.15}, {"Fe": 2.82}], "their_moment_within_spheres_in_the_crystal_μB": [{"Fe": 2.41}, {"Fe": 2.41}]}, "structure": {"cell": {"a": 5.753}, "sites": [["Fe", "4a", 0, 0, 0], ["Fe", "8c", 0.25, 0.25, 0.25], ["Ge", "4b", 0.5, 0.5, 0.5]], "relaxed_in": "r²SCAN", "starting_structure": "a calculated one from the Materials Project", "slab": {"atoms": 32, "thickness_A": 13.3, "surface_cell": {"a": 4.07, "b": 7.05, "gamma": 90.0}}}, "ground_state": {"method": "r²SCAN", "program": "dft", "energy_above_hull_meV_per_atom": 65, "magnetic_order": "ferromagnetic"}, "notes_on_the_results": {"notes": ["Another cut of this face gives 1.95 J/m², as the mean of its two sides.", "Another cut of this face gives 1.85 J/m².", "The remaining notes are on the crystal's structure and ground state.", "The crystal lies 65 meV per atom above another structure of this formula, one from the Materials Project in space group Pm-3m."]}, "run_times": {"this_property": ["The learned potential PET-OMat, first guess at the structure, which DFT may not use (4 atoms): 7 s on 4 vCPUs (AMD EPYC).", "The learned potential PET-OMat, screening and relaxations of candidate slabs, 3 runs (at most 96 atoms): from 14 s (1 face) to 48 s (7 faces) on 16 vCPUs, summing to 92 s.", "r²SCAN relaxation in a fixed cell, 6 runs (spin-polarised, cell with vacuum): from 82 s (16 atoms, 81 k-points, 4 steps) to 14 min (32 atoms, 54 k-points, 6 steps) on 16 vCPUs, summing to 49 min.", "r²SCAN single point, 8 runs (spin-polarised): from 90 s (16 atoms, 196 k-points, cell with vacuum) to 13 min (32 atoms, 112 k-points, cell with vacuum) on 16 vCPUs, summing to 45 min.", "r²SCAN single point, 3 runs (4 atoms, spin-polarised): from 1.9 min (4,508 k-points) to 7.0 min (4,480 k-points) on 4 vCPUs (AMD EPYC), summing to 11 min.", "Together these used 26 vCPU-hours.", "These runs were for 6 cuts of its faces together."]}}